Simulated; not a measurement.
{"formula": "CaB2O(OH)6·2H2O", "space_group": "P-1", "property": "effective masses", "method": {"name": "r²SCAN+rVV10 without spin–orbit coupling or phonons, as the bare bands' conductivity masses, averaged over each edge's carriers at 300 K", "program": "The DFT code and BoltzTraP2 26.3.1", "known_error": "We have no test on bands as narrow as its holes', whose masses depend strongly on the functional, and whose real carriers often hop as small polarons, while in our tests the electrons' masses of 12 semiconductors were 8% off HSE06's."}, "notes": ["A carrier's mass is the harmonic mean over directions.", "The distance to the next band is the least at one k-point, among the states within 0.1 eV of the edge.", "A density-of-states mass gives the effective density of states at 300 K, and can lie under the conductivity mass where a band isn't parabolic.", "Coordinates of k are in the reciprocal axes of the conventional cell.", "The remaining notes are on the crystal's structure and ground state.", "The gap in r²SCAN+rVV10 is typically 20 to 30% too narrow, by our tests."], "structure": {"cell": {"a": 6.451, "b": 7.709, "c": 8, "alpha": 68.81, "beta": 68.27, "gamma": 74.08}, "sites": [["Ca", "2i", 0.0952, 0.501, 0.2366], ["H", "2i", 0.0873, 0.1766, 0.6062], ["H", "2i", 0.1525, 0.7513, 0.4205], ["H", "2i", 0.2106, 0.1952, 0.0451], ["H", "2i", 0.1781, 0.8999, 0.0422], ["H", "2i", 0.2625, 0.9954, 0.2731], ["H", "2i", 0.3063, 0.934, 0.4763], ["H", "2i", 0.3805, 0.982, 0.6937], ["H", "2i", 0.4078, 0.2663, 0.7043], ["H", "2i", 0.3975, 0.4197, 0.4464], ["H", "2i", 0.5083, 0.3243, 0.9939], ["B", "2i", 0.1244, 0.8219, 0.8435], ["B", "2i", 0.3499, 0.4991, 0.7926], ["O", "2i", 0.0138, 0.7068, 0.4422], ["O", "2i", 0.1186, 0.0944, 0.1175], ["O", "2i", 0.1522, 0.6461, 0.8058], ["O", "2i", 0.2061, 0.784, 0.006], ["O", "2i", 0.2412, 0.9692, 0.6814], ["O", "2i", 0.3016, 0.3845, 0.6995], ["O", "2i", 0.3557, 0.3832, 0.9857], ["O", "2i", 0.3619, 0.9123, 0.3503], ["O", "2i", 0.4319, 0.4363, 0.3124]], "relaxed_in": "r²SCAN+rVV10", "starting_structure": "a measured one from the Crystallography Open Database"}, "values": {"electron_mass_mₑ": 0.57, "electron_masses_by_direction_mₑ": {"at 16° from [11−1]": 0.54, "at 8° from [101]": 0.57, "at 22° from [1−10]": 0.6}, "electron_mass_within_layers_mₑ": 0.56, "electron_density_of_states_mass_mₑ": 0.56, "effective_density_of_conduction_states_at_300_K_per_cm3": 1e+19, "conduction_bottom_at": "Γ", "distance_to_the_next_conduction_band_eV": 1.9, "hole_mass_mₑ": 16, "hole_masses_by_direction_mₑ": {"at 7° from a": 9.1, "at 8° from the normal to the ab plane": 20, "at 12° from the normal to the ac plane": 42}, "hole_mass_within_layers_mₑ": 13, "hole_density_of_states_mass_mₑ": 11, "effective_density_of_valence_states_at_300_K_per_cm3": 9.7e+20, "valence_top_at": "zone-boundary point k = (0, 0.5, 0.5)", "distance_to_the_next_valence_band_eV": 0.05}, "ground_state": {"method": "r²SCAN+rVV10", "program": "dft", "energy_above_hull_meV_per_atom": 0, "magnetic_order": "none"}, "run_times": {"this_property": ["r²SCAN+rVV10 single point with band energies, 5 runs (44 atoms, 36 k-points): from 17 s (bands at 245 k-points) to 34 s (bands at 277 k-points) on 16 vCPUs (AMD EPYC), summing to 2.0 min.", "BoltzTraP2, band interpolation and Boltzmann transport (44 atoms, 7 bands, 570 irreducible k-points): 10 s on 4 vCPUs (AMD EPYC).", "Together these used 33 vCPU-minutes."]}}